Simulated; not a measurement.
{"material": "amorphous SiO₂/largely crystalline HfO₂ with an oxide layer of 75% V and 25% Nb", "family": "dipole layers between amorphous silica and largely crystalline hafnia", "design": {"dopant": "V", "codopant": "Nb", "share": 25}, "added_cations_1e14_per_cm2": {"Nb": 1.81, "V": 5.44}, "method": "Learned potentials made this structure. NEP89 quenched the two films, and PET-MAD relaxed them, and then, with every mass set to 25 u, melted the middle of the stack at 5000 K, held it at 3200 K for 4.5 ps, cooled it to 1400 K in 9 ps and then to 100 K, and relaxed it. r²SCAN at 500 eV (PAW, Γ point, dipole correction) then relaxed it for up to 12 steps, towards 0.12 eV/Å. Atoms tagged 0 stayed where the potentials put them, and those tagged 2 moved as one body. The undoped stacks' and crystalline oxides' values were calculated beforehand in the DFT code, with the same PAW files. A threshold shift is the vacuum step of a blank, which is the same stack with a layer of HfO₂, less this stack's.", "check_against_measurements": "This method missed its check: for six elements, differences between mean shifts were 0.32 V off, where 0.25 was allowed and predicting no change gives 0.44. That supports a large change's direction, and not its size. The other quantities are unchecked. No measured shift was compared for Nb. No measured shift was compared for V.", "limits": "There is no silicon channel, gate metal or fixed charge, and the layer was put at the interface by hand. The potentials have no explicit long-range electrostatics. PET-MAD's energies favour large dipoles more than r²SCAN's do, so it probably exaggerates differences between layers. The slab's free faces can set its gap. The melt's height is fixed by an assumed volume for each oxide, which the added thickness mostly repeats.", "note": "This is one small glass. Its step scatters from glass to glass by 0.6 to 1.2 V, depending on the layer, so only the mean of many is a prediction. A state's shares are as the DFT code divides it among the atoms, and another division would give other shares.", "zero_of_the_shifts": "The blank only adds HfO₂ to HfO₂, which should shift nothing, yet its vacuum step lies 0.26 ± 0.05 V from that of the stack with no layer, for an unknown cause. So the zero of these shifts is unsure by about that much, and those from the blank were mostly more negative than the measured ones.", "threshold_shift_of_all_cells_V": {"mean": -0.271, "standard_error": 0.072, "cells": 125, "mean_from_the_stack_with_no_layer": -0.012}, "r2SCAN": {"vacuum_step_hafnia_less_silica_eV": -0.276, "slab_gap_eV": 1.617, "highest_filled_state_shares": {"O": 0.94, "Si": 0.0, "Hf": 0.06, "Nb": 0.0, "V": 0.0}, "lowest_empty_state_shares": {"O": 0.26, "Si": 0.01, "Hf": 0.0, "Nb": 0.0, "V": 0.72}, "threshold_shift_V": -0.731, "largest_force_left_eV_per_angstrom": 0.098, "dopants": {"Nb": {"effective_coordination_number": 3.74, "oxygen_bond_angstrom": 1.868, "share_of_its_oxygens_on_Si": 0.22, "share_of_its_oxygens_on_Hf": 0.22}, "V": {"effective_coordination_number": 4.03, "oxygen_bond_angstrom": 1.744, "share_of_its_oxygens_on_Si": 0.23, "share_of_its_oxygens_on_Hf": 0.36}}, "Si_O_Si_bridges": 44, "oxygens_on_one_Si": 8, "O_O_bonds": 0}, "structure_from_the_learned_potentials": {"cell_angstrom": [10.5, 10.5, 30.0], "elements": "O Si O Si O O O O O O Si O Si O O O O Si O Si O O O Si O O Si O O O O Si Si Si O O Si O Si O O O O O O O Si Si Si O Si O Si Si O Si O O O O Si O Si Si O O O O O O Si O O Hf O O Hf Hf Hf Hf O Hf O O Hf O Hf Hf Hf Hf O Hf O O O Hf O O Hf Hf O O O O O O O O O O O Hf Hf O O O O O Hf O Hf Hf O Hf Hf O O O Hf O O O O O O O Hf O O O O O O O O Nb O O O O O V V O O O V O O O O O O Nb O O O V O V V O", "tags": "0111001110100100101001000110011000001110001100011101000001111011111110112112122221121222211112211221122221221212112122212112111222211211111212111111111111111111111111111111", "positions_angstrom": [[3.092, 1.121, 7.649], [9.839, 9.352, 11.228], [5.458, 5.918, 9.627], [6.323, 0.136, 10.38], [2.183, 6.984, 5.858], [3.866, 6.94, 7.898], [1.228, 2.165, 9.62], [9.886, 8.223, 10.044], [4.746, 0.254, 10.086], [9.058, 6.115, 8.567], [3.37, 0.223, 10.91], [5.565, 9.463, 7.491], [1.804, 0.98, 8.614], [8.672, 9.33, 12.342], [3.583, 2.873, 5.835], [0.832, 9.074, 6.496], [9.285, 2.821, 10.521], [8.568, 6.41, 7.057], [2.244, 10.39, 9.763], [7.041, 9.083, 8.052], [3.903, 4.361, 8.132], [4.888, 8.149, 16.834], [1.005, 6.893, 8.169], [4.42, 4.039, 6.618], [9.868, 6.897, 6.167], [2.141, 6.841, 12.361], [5.944, 4.813, 15.454], [9.535, 0.22, 5.488], [8.294, 2.97, 8.118], [0.688, 2.069, 12.205], [1.61, 5.594, 14.584], [8.001, 0.454, 6.021], [0.483, 0.132, 6.223], [3.167, 1.306, 6.044], [6.786, 10.088, 5.283], [8.024, 4.979, 6.434], [1.829, 5.64, 11.282], [7.521, 6.366, 11.664], [6.534, 6.651, 12.996], [7.524, 7.674, 7.298], [7.779, 2.079, 5.842], [0.487, 0.898, 7.67], [6.951, 9.284, 9.663], [6.559, 8.243, 13.369], [7.997, 10.326, 7.55], [5.934, 3.531, 6.824], [3.774, 6.914, 6.254], [7.888, 2.855, 9.715], [2.18, 2.68, 12.479], [7.32, 0.307, 14.317], [7.532, 3.424, 6.766], [5.345, 5.753, 12.218], [3.947, 5.738, 9.005], [5.308, 9.598, 5.894], [4.627, 8.132, 5.542], [0.841, 7.464, 6.646], [4.285, 0.281, 5.476], [6.991, 4.036, 10.407], [9.39, 6.126, 16.284], [9.982, 0.323, 10.586], [0.052, 1.852, 10.724], [4.343, 5.45, 5.79], [10.334, 6.787, 9.358], [6.346, 5.451, 10.893], [6.668, 5.894, 14.433], [0.377, 5.867, 10.583], [2.107, 4.176, 11.834], [2.882, 5.914, 10.126], [3.309, 10.371, 16.225], [1.712, 0.873, 5.411], [7.266, 9.718, 13.094], [4.329, 5.124, 15.706], [3.692, 2.982, 22.71], [3.758, 6.434, 17.401], [1.221, 1.034, 17.157], [8.892, 8.229, 24.665], [1.304, 8.219, 19.439], [10.189, 2.978, 24.293], [2.278, 8.23, 23.192], [4.941, 2.978, 24.294], [6.412, 9.978, 22.902], [6.476, 1.278, 19.178], [7.879, 8.677, 16.404], [8.941, 6.477, 22.707], [9.075, 9.86, 20.593], [8.892, 1.231, 24.664], [10.189, 6.477, 24.292], [10.19, 9.977, 24.294], [7.526, 1.228, 23.189], [1.434, 4.782, 19.332], [2.55, 8.274, 21.06], [3.906, 2.943, 20.584], [6.68, 5.216, 16.86], [8.941, 9.977, 22.707], [3.643, 8.231, 24.668], [6.48, 4.599, 19.35], [7.928, 10.256, 18.852], [3.642, 4.735, 24.669], [2.276, 4.731, 23.193], [4.162, 6.526, 20.689], [2.128, 8.746, 14.458], [0.833, 4.728, 24.715], [3.642, 1.231, 24.667], [8.892, 4.73, 24.666], [1.164, 6.48, 22.904], [6.164, 3.266, 14.979], [8.943, 2.978, 22.706], [6.086, 8.227, 24.713], [2.558, 1.177, 21.058], [6.414, 2.978, 22.904], [6.61, 1.392, 16.907], [4.94, 9.977, 24.294], [1.324, 1.136, 19.377], [7.906, 8.195, 21.052], [6.085, 1.228, 24.716], [8.015, 5.933, 18.899], [1.163, 2.978, 22.906], [1.164, 9.98, 22.905], [7.527, 4.728, 23.189], [7.74, 1.154, 21.003], [2.276, 1.23, 23.193], [9.171, 6.557, 20.524], [8.658, 2.561, 15.653], [7.526, 8.229, 23.19], [4.046, 9.936, 20.626], [2.556, 4.691, 21.045], [5.11, 1.187, 20.736], [3.692, 9.98, 22.709], [4.94, 6.478, 24.293], [6.413, 6.478, 22.902], [3.692, 6.481, 22.709], [7.765, 4.718, 21.058], [7.742, 2.939, 19.086], [0.834, 8.229, 24.717], [0.096, 9.916, 19.077], [5.14, 6.105, 18.784], [9.079, 2.94, 20.6], [5.226, 2.985, 18.962], [10.307, 4.529, 20.557], [0.834, 1.228, 24.717], [0.164, 9.176, 16.517], [6.085, 4.727, 24.715], [5.078, 8.26, 20.642], [2.658, 9.991, 19.087], [6.399, 10.485, 11.972], [2.239, 4.256, 15.408], [5.043, 10.259, 18.575], [9.034, 8.032, 18.433], [0.666, 9.103, 12.17], [0.624, 3.284, 15.85], [2.556, 8.132, 17.517], [1.408, 10.056, 15.779], [10.331, 2.103, 16.858], [2.395, 2.904, 19.19], [0.289, 6.47, 19.134], [9.249, 0.678, 16.937], [2.112, 8.512, 12.813], [7.066, 1.47, 9.88], [3.33, 9.48, 11.997], [10.304, 1.313, 20.695], [0.74, 0.489, 14.691], [2.289, 4.951, 17.296], [5.12, 4.69, 20.889], [8.047, 6.743, 17.112], [3.184, 1.629, 11.713], [10.38, 2.779, 18.426], [2.742, 6.457, 19.259], [3.918, 9.412, 17.466], [2.648, 2.916, 14.006], [7.191, 1.825, 15.431], [8.925, 9.499, 17.477], [10.386, 8.222, 20.916]]}, "structure_after_r2SCAN": {"cell_angstrom": [10.5, 10.5, 30.0], "elements": "O Si O Si O O O O O O Si O Si O O O O Si O Si O O O Si O O Si O O O O Si Si Si O O Si O Si O O O O O O O Si Si Si O Si O Si Si O Si O O O O Si O Si Si O O O O O O Si O O Hf O O Hf Hf Hf Hf O Hf O O Hf O Hf Hf Hf Hf O Hf O O O Hf O O Hf Hf O O O O O O O O O O O Hf Hf O O O O O Hf O Hf Hf O Hf Hf O O O Hf O O O O O O O Hf O O O O O O O O Nb O O O O O V V O O O V O O O O O O Nb O O O V O V V O", "tags": "0111001110100100101001000110011000001110001100011101000001111011111110112112122221121222211112211221122221221212112122212112111222211211111212111111111111111111111111111111", "positions_angstrom": [[3.092, 1.121, 7.649], [9.963, 9.164, 11.286], [5.47, 5.874, 9.601], [6.368, -0.042, 10.419], [2.183, 6.984, 5.858], [3.866, 6.94, 7.898], [1.214, 2.073, 9.676], [10.061, 8.054, 10.113], [4.811, 0.029, 10.034], [9.058, 6.115, 8.567], [3.387, -0.085, 10.756], [5.565, 9.463, 7.491], [1.804, 0.98, 8.614], [8.715, 8.954, 12.268], [3.583, 2.873, 5.835], [0.832, 9.074, 6.496], [9.263, 2.651, 10.53], [8.568, 6.41, 7.057], [2.243, 10.243, 9.603], [7.041, 9.083, 8.052], [3.903, 4.361, 8.132], [5.317, 7.303, 16.717], [1.005, 6.893, 8.169], [4.42, 4.039, 6.618], [9.868, 6.897, 6.167], [1.937, 6.497, 12.37], [6.273, 4.214, 15.266], [9.535, 0.22, 5.488], [8.294, 2.97, 8.118], [0.715, 1.944, 12.224], [1.896, 5.141, 14.713], [8.001, 0.454, 6.021], [0.483, 0.132, 6.223], [3.167, 1.306, 6.044], [6.786, 10.088, 5.283], [8.024, 4.979, 6.434], [1.824, 5.371, 11.188], [7.569, 6.107, 11.576], [6.641, 6.282, 12.957], [7.524, 7.674, 7.298], [7.779, 2.079, 5.842], [0.487, 0.898, 7.67], [7.027, 9.158, 9.655], [6.617, 7.859, 13.359], [7.997, 10.326, 7.55], [5.934, 3.531, 6.824], [3.774, 6.914, 6.254], [7.883, 2.705, 9.694], [2.278, 2.421, 12.337], [7.537, -0.208, 14.307], [7.532, 3.424, 6.766], [5.393, 5.484, 12.18], [3.947, 5.738, 9.005], [5.308, 9.598, 5.894], [4.627, 8.132, 5.542], [0.841, 7.464, 6.646], [4.285, 0.281, 5.476], [6.921, 3.86, 10.303], [9.719, 5.311, 16.096], [10.026, 0.153, 10.663], [0.039, 1.702, 10.774], [4.343, 5.45, 5.79], [10.38, 6.652, 9.35], [6.344, 5.278, 10.817], [6.925, 5.372, 14.269], [0.395, 5.545, 10.427], [2.249, 3.908, 11.64], [2.897, 5.918, 10.138], [3.739, 9.603, 16.162], [1.712, 0.873, 5.411], [7.335, 9.307, 13.042], [4.67, 4.471, 15.532], [4.172, 2.039, 22.593], [4.213, 5.605, 17.318], [1.665, 0.376, 17.096], [9.373, 7.286, 24.547], [1.766, 7.283, 19.323], [10.67, 2.035, 24.175], [2.758, 7.287, 23.074], [5.422, 2.035, 24.177], [6.893, 9.035, 22.785], [6.946, 0.395, 19.085], [8.368, 7.916, 16.263], [9.422, 5.534, 22.589], [9.532, 8.932, 20.468], [9.372, 0.288, 24.547], [10.67, 5.534, 24.175], [10.671, 9.034, 24.176], [8.007, 0.285, 23.072], [1.875, 3.863, 19.244], [3.02, 7.36, 20.945], [4.377, 2.036, 20.479], [7.04, 4.535, 16.662], [9.422, 9.034, 22.59], [4.124, 7.288, 24.55], [6.94, 3.716, 19.274], [8.38, 9.35, 18.719], [4.123, 3.792, 24.551], [2.757, 3.788, 23.076], [4.61, 5.609, 20.581], [2.506, 8.313, 14.285], [1.314, 3.785, 24.597], [4.123, 0.288, 24.55], [9.373, 3.787, 24.548], [1.645, 5.537, 22.786], [6.549, 2.675, 14.805], [9.423, 2.035, 22.589], [6.566, 7.284, 24.595], [3.042, 0.231, 20.941], [6.895, 2.035, 22.786], [6.954, 0.74, 16.838], [5.421, 9.034, 24.176], [1.825, 0.21, 19.271], [8.38, 7.278, 20.906], [6.566, 0.285, 24.598], [8.436, 5.108, 18.763], [1.644, 2.035, 22.788], [1.644, 9.037, 22.787], [8.008, 3.785, 23.072], [8.23, 0.237, 20.877], [2.757, 0.286, 23.076], [9.641, 5.609, 20.415], [9.028, 1.882, 15.651], [8.007, 7.286, 23.072], [4.526, 9.011, 20.525], [3.041, 3.774, 20.928], [5.589, 0.27, 20.628], [4.172, 9.036, 22.592], [5.421, 5.534, 24.175], [6.893, 5.535, 22.785], [4.173, 5.538, 22.591], [8.246, 3.82, 20.93], [8.202, 2.055, 18.987], [1.315, 7.286, 24.599], [0.572, 9.016, 18.946], [5.575, 5.19, 18.694], [9.559, 2.051, 20.489], [5.687, 2.1, 18.881], [10.785, 3.654, 20.533], [1.315, 0.284, 24.599], [0.554, 8.598, 16.288], [6.566, 3.784, 24.597], [5.544, 7.336, 20.51], [3.141, 9.079, 18.964], [6.452, 10.181, 11.997], [2.502, 3.681, 15.335], [5.506, 9.373, 18.444], [9.59, 7.193, 18.204], [0.751, 8.982, 12.29], [0.957, 2.605, 15.738], [2.987, 7.268, 17.404], [1.822, 9.593, 15.721], [10.657, 1.466, 16.813], [2.846, 1.991, 19.101], [0.722, 5.546, 19.007], [9.689, 0.038, 17.028], [2.203, 8.178, 12.691], [7.09, 1.31, 9.918], [3.365, 9.083, 11.719], [10.786, 0.445, 20.52], [1.209, 0.054, 14.616], [2.765, 4.075, 17.241], [5.6, 3.78, 20.811], [8.442, 5.97, 16.978], [3.165, 1.293, 11.566], [10.81, 2.2, 18.337], [3.173, 5.573, 19.163], [4.343, 8.576, 17.357], [2.925, 2.565, 13.788], [7.512, 1.254, 15.388], [9.441, 8.688, 17.351], [10.845, 7.299, 20.778]]}, "run_times": ["melt and quench of 2 cells with the learned potential PET-MAD, 64 runs (172 atoms): 3,737 to 7,446 s each on 4 vCPUs (AMD EPYC, Intel Xeon).", "r²SCAN relaxation, 128 runs (172 atoms): 113 to 1,363 s each on 16 vCPUs (AMD EPYC, Intel Xeon).", "HSE06 single point, 4 runs (172 atoms): 660 to 1,230 s each on 16 vCPUs (AMD EPYC, Intel Xeon)."]}